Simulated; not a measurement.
{"formula": "Zr3Fe8Al", "space_group": "P3m1", "property": "magnetic ground state among collinear orders", "method": {"name": "r²SCAN", "program": "dft", "known_error": "On metals of V to Ni other than oxides and halides in our tests, it told rightly whether a magnet has a net moment or is an antiferromagnet in 82 of 96, made strong magnets' net moments 14% too large on average, and gave moments to 13 of 22 that have no magnetic order. Its competing phases and elements may have used any of our builds. Put on one zero, their energies agreed within 0.13 meV per atom in nine of ten, but about one magnetic run in fifty ended in another state."}, "notes": ["The moments are spins alone, and a site's is that within a sphere whose radius is about 0.4 of its atom's shortest bond.", "A label such as Zr1 counts that element's sites, in the structure's order.", "Moments that are too large can reverse the polarisation's sign, as they do in iron.", "r²SCAN puts the magnetic metals Cr, Fe and Co too low in energy beside many of their compounds, so one that has been made can seem unstable, most of all where that element is among its competing phases.", "In our tests r²SCAN made most magnetic metals' net moments too large, a few by over half. A weak moment can be several times too large, and even a large one may not be real."], "caution": "Some of these results are doubtful; see the notes after them.", "structure": {"cell": {"a": 4.961, "c": 8.084}, "sites": [["Zr", "1a", 0, 0, 0], ["Zr", "1a", 0, 0, 0.3841], ["Zr", "1b", "1/3", "2/3", 0.5193], ["Fe", "1c", "2/3", "1/3", 0.4444], ["Fe", "1c", "2/3", "1/3", 0.9435], ["Fe", "3d", 0.4982, 0.5018, 0.193], ["Fe", "3d", 0.8331, 0.1669, 0.698], ["Al", "1b", "1/3", "2/3", 0.8887]], "relaxed_in": "r²SCAN", "starting_structure": "a guess, made by putting other elements into another crystal's structure, and relaxing or resizing it with learned potentials"}, "values": {"magnetic_order": "ferrimagnetic", "kind_of_order_is_decided_in_this_method": true, "net_moment_μB_per_formula_unit": 14.92, "magnetisation_T": 1.01, "site_moments_μB": {"Zr1": -0.68, "Zr2": -0.73, "Zr3": -0.65, "Fe1": 2.52, "Fe2": 2.5, "Fe3": 2.47, "Fe4": 2.43, "Al": -0.15}, "spin_polarisation_at_fermi_level_percent": -10, "list_of_orders": [{"order": "parallel spins on Fe1, Fe2, Fe3 and Fe4 with Zr1, Zr2 and Zr3 opposed", "energy_meV_per_magnetic_atom": 0}, {"order": "spins opposed in all of the Fe2–Fe4 pairs at 2.45 Å, none of the Fe2–Fe3 pairs at 2.48 Å, none of the Fe1–Fe3 pairs at 2.49 Å and none of the Fe1–Fe4 pairs at 2.50 Å", "energy_meV_per_magnetic_atom": 24}, {"order": "spins opposed in none of the Fe2–Fe4 pairs at 2.45 Å, all of the Fe2–Fe3 pairs at 2.48 Å, none of the Fe1–Fe3 pairs at 2.49 Å and none of the Fe1–Fe4 pairs at 2.50 Å", "energy_meV_per_magnetic_atom": 57}]}, "ground_state": {"method": "r²SCAN", "program": "dft", "energy_above_hull_meV_per_atom": 30}, "notes_on_the_results": {"notes": ["By their coarse meshes of k-points, the list's energies can be several meV off.", "The polarisation is averaged over about 0.1 eV, and is negative since it favours the minority spin.", "Another structure of this formula, one from the Materials Project in space group R3m, lies 17 meV per atom below the crystal.", "This is the lowest state found from 22 collinear starts. The list's distances and energies, per Fe, are from rougher runs with fewer k-points, on the structure relaxed from parallel spins. With the two compared states relaxed and with the full k-points, the best other state whose large spins aren't parallel lies 15.7 meV per Fe higher. The list leaves out further states, from +72 up."]}}